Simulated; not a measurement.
{"material": "amorphous Nd₀.₇Hf₀.₃O₁.₆₅ on GaN", "family": "amorphous insulators on GaN and silicon carbide", "design": {"channel": "GaN", "host": "Nd", "guest": "Hf", "share": 0.3, "nitrogen": 0}, "what": "one cell of amorphous Nd₀.₇Hf₀.₃O₁.₆₅", "formula": "Hf11Nd26O61", "method": "Quenched from the melt with the learned potential PET-MAD, which also gave the vibrations, and relaxed with its cell in r²SCAN (our DFT code). The gap with vibrations is from one snapshot, so its difference from the gap at rest is noisy. A gap is at Γ. It passes over one filled level for every 20 anions, and up to as many empty ones that are spread over fewer than ten atoms. The optical permittivity is from r²SCAN in VASP.", "check_against_measurements": {"summary": "Barriers for holes were compared with 18 photoemission values from three groups, mostly of simple oxides on GaN. A change of insulator within one group's values was 0.63 eV off, against 1.03 eV for predicting no change, but among the metal oxides alone it was hardly better than predicting no change. Barriers for electrons failed the same check (1.6 eV off, no better than no change), and oxynitrides, the interface's own dipole and the other properties are unchecked.", "properties": {"barrier for holes": {"bar": "missed, with an error in a change of 0.63 eV, where 0.5 was allowed and predicting no change gives 1.03", "least_change_taken_as_resolved": "0.65 eV"}}, "failed": {"barrier for electrons": "an error in a change of 1.63 eV, against a bar of 0.50 and 1.60 for predicting no change"}}, "known_limit": "Against 12 measured cases on GaN and SiC, ten of this method's conduction edges were within about 0.8 eV, as often high as low. MgO's was about 3 eV too low, and that of an oxide of Al and Ti 1.5 eV too high. So a change in the barrier for electrons between insulators was no better than predicting none. Where our DFT code holds a lanthanide's 4f shell in the core, it uses pslibrary's PAW files with an added f projector. That projector was set by agreement with VASP, so a repeat in VASP isn't wholly independent.", "caveats": ["The learned potential treated Nd as La. DFT has Nd with its 4f shell in the core, so the edges leave out any 4f levels.", "By our own rule, a cell is partly crystallised if its cations' strongest Bragg peak is over half a perfect crystal's. Glassy ones have 0.15 to 0.4 of it, and some lie between.", "The hybrid's gaps of these glasses can miss those of real films by about 2 eV either way. Silica's is 9.9 eV against a measured 8.9 (Afanas'ev and Stesmans, 2000), and MgO's barriers on GaN are 2.3 eV for holes and 0.1 for electrons, against a measured 1.2 and 2.8 (Supardan and colleagues, 2019)."], "quench_ps": 14.1, "partly_crystallised": true, "density_g_cm3": 7.553, "optical_permittivity_zz": 4.118, "gap_ev": {"r2scan": 4.344, "hse06": 5.322, "dielectric_dependent_pbe0": 5.997, "dielectric_dependent_pbe0_with_vibrations": 5.66}, "cations": {"Hf": {"anions_around": 6.091, "median_bond_angstrom": 2.088}, "Nd": {"anions_around": 6.769, "median_bond_angstrom": 2.426}}, "largest_force_left_ev_angstrom": 0.037, "structure_from_learned_potential": {"lattice_angstrom": [[11.496, 0.0, 0.0], [0.0, 11.496, 0.0], [0.0, 0.0, 11.496]], "sites_fractional": [["O", 0.9933, 0.0476, 0.6002], ["O", 0.3684, 0.3815, 0.2789], ["O", 0.8599, 0.9167, 0.1912], ["O", 0.1485, 0.4748, 0.4166], ["Hf", 0.2525, 0.789, 0.6623], ["Nd", 0.514, 0.3775, 0.7393], ["O", 0.5663, 0.9437, 0.8757], ["Hf", 0.9944, 0.234, 0.69], ["Nd", 0.9766, 0.6114, 0.4303], ["O", 0.0284, 0.7996, 0.3826], ["O", 0.4152, 0.4406, 0.5612], ["Hf", 0.7351, 0.1864, 0.2105], ["O", 0.1387, 0.3386, 0.2205], ["O", 0.8171, 0.491, 0.095], ["O", 0.6399, 0.4296, 0.9212], ["Hf", 0.9789, 0.9845, 0.7665], ["Nd", 0.249, 0.229, 0.8975], ["O", 0.1141, 0.9094, 0.1801], ["Nd", 0.7161, 0.8297, 0.306], ["Nd", 0.9857, 0.0682, 0.1161], ["O", 0.1239, 0.6153, 0.7405], ["O", 0.2814, 0.9073, 0.5255], ["Nd", 0.2152, 0.4715, 0.6004], ["O", 0.8773, 0.2465, 0.0814], ["Nd", 0.5065, 0.3186, 0.4099], ["Nd", 0.988, 0.7516, 0.1602], ["Nd", 0.7582, 0.2517, 0.9127], ["O", 0.3147, 0.6554, 0.3005], ["Hf", 0.2362, 0.5031, 0.2625], ["O", 0.84, 0.7185, 0.0123], ["O", 0.1088, 0.356, 0.7773], ["O", 0.878, 0.3479, 0.7746], ["O", 0.5792, 0.7744, 0.6599], ["Hf", 0.4673, 0.0634, 0.7739], ["Nd", 0.269, 0.1843, 0.2392], ["Nd", 0.9929, 0.7332, 0.8649], ["Nd", 0.4899, 0.6356, 0.5205], ["O", 0.0979, 0.1183, 0.7871], ["Nd", 0.772, 0.4377, 0.5588], ["O", 0.5222, 0.7862, 0.3721], ["O", 0.6548, 0.3409, 0.2203], ["Nd", 0.7256, 0.1115, 0.612], ["Nd", 0.478, 0.4015, 0.0785], ["Nd", 0.2327, 0.9198, 0.0135], ["Nd", 0.2288, 0.8306, 0.3455], ["O", 0.0438, 0.5253, 0.9402], ["O", 0.365, 0.0607, 0.9225], ["O", 0.3735, 0.1495, 0.4213], ["O", 0.3915, 0.7646, 0.971], ["O", 0.4115, 0.2195, 0.0931], ["O", 0.6129, 0.8588, 0.13], ["O", 0.862, 0.436, 0.3541], ["O", 0.8793, 0.1517, 0.2988], ["O", 0.2632, 0.6732, 0.5348], ["O", 0.6197, 0.5096, 0.3964], ["Nd", 0.5006, 0.9846, 0.4291], ["Hf", 0.4874, 0.7887, 0.82], ["O", 0.8216, 0.6599, 0.2843], ["O", 0.8579, 0.1172, 0.7784], ["Nd", 0.9978, 0.4161, 0.0978], ["O", 0.5982, 0.1074, 0.2847], ["O", 0.3659, 0.6741, 0.7486], ["O", 0.982, 0.4796, 0.5969], ["O", 0.9688, 0.9442, 0.9441], ["Nd", 0.7469, 0.8943, 0.9765], ["O", 0.613, 0.5819, 0.1236], ["O", 0.7404, 0.9722, 0.4564], ["O", 0.8427, 0.8461, 0.7579], ["O", 0.076, 0.5748, 0.216], ["O", 0.5944, 0.1864, 0.8051], ["O", 0.7014, 0.1022, 0.0586], ["O", 0.3569, 0.1939, 0.7208], ["O", 0.6306, 0.2921, 0.5724], ["O", 0.3704, 0.4072, 0.8881], ["O", 0.1181, 0.1061, 0.3737], ["O", 0.5335, 0.043, 0.611], ["Hf", 0.7323, 0.6994, 0.6995], ["Nd", 0.9478, 0.988, 0.4139], ["O", 0.1386, 0.7436, 0.9991], ["O", 0.1215, 0.2691, 0.568], ["O", 0.3252, 0.536, 0.1018], ["O", 0.6315, 0.5447, 0.6672], ["Nd", 0.0159, 0.2946, 0.3971], ["O", 0.1102, 0.863, 0.7395], ["Nd", 0.4577, 0.7216, 0.1637], ["Hf", 0.7309, 0.5086, 0.2566], ["Nd", 0.5037, 0.037, 0.0808], ["Hf", 0.7243, 0.5792, 0.9738], ["O", 0.8367, 0.5875, 0.8111], ["O", 0.6397, 0.7096, 0.8807], ["O", 0.8776, 0.2484, 0.5539], ["O", 0.8116, 0.6618, 0.5535], ["Hf", 0.9896, 0.4854, 0.7746], ["O", 0.1669, 0.1258, 0.0593], ["O", 0.3618, 0.9263, 0.1914], ["Nd", 0.2323, 0.1027, 0.5686], ["Nd", 0.2594, 0.5906, 0.9183], ["O", 0.3706, 0.9032, 0.7424]]}, "structure_after_r2scan": {"lattice_angstrom": [[11.314, -0.187, 0.132], [-0.187, 11.447, 0.132], [0.132, 0.132, 11.362]], "sites_fractional": [["O", 0.9833, 0.0489, 0.5905], ["O", 0.3641, 0.3823, 0.278], ["O", 0.8648, 0.9212, 0.1991], ["O", 0.1443, 0.476, 0.4159], ["Hf", 0.2511, 0.7843, 0.6631], ["Nd", 0.5118, 0.3738, 0.7409], ["O", 0.5693, 0.9441, 0.875], ["Hf", 0.9936, 0.2411, 0.6896], ["Nd", 0.9765, 0.608, 0.4251], ["O", 0.0353, 0.7957, 0.3836], ["O", 0.4102, 0.4381, 0.5665], ["Hf", 0.7358, 0.1819, 0.2102], ["O", 0.1341, 0.3392, 0.2167], ["O", 0.8149, 0.4925, 0.1004], ["O", 0.6392, 0.4242, 0.9278], ["Hf", 0.975, 0.9835, 0.7578], ["Nd", 0.2464, 0.2252, 0.8861], ["O", 0.1105, 0.9222, 0.1888], ["Nd", 0.71, 0.8336, 0.3057], ["Nd", 0.9805, 0.0724, 0.1032], ["O", 0.1281, 0.6284, 0.7375], ["O", 0.2835, 0.9116, 0.5223], ["Nd", 0.2124, 0.4752, 0.5991], ["O", 0.8777, 0.2508, 0.0751], ["Nd", 0.4995, 0.324, 0.4172], ["Nd", 0.9861, 0.7572, 0.1641], ["Nd", 0.753, 0.2494, 0.9095], ["O", 0.3076, 0.6581, 0.2934], ["Hf", 0.2321, 0.503, 0.258], ["O", 0.8432, 0.7201, 0.0159], ["O", 0.1105, 0.3622, 0.7766], ["O", 0.8749, 0.3522, 0.7756], ["O", 0.5834, 0.7714, 0.6574], ["Hf", 0.4671, 0.0637, 0.7727], ["Nd", 0.2686, 0.1899, 0.2373], ["Nd", 0.9953, 0.7373, 0.8677], ["Nd", 0.4926, 0.6346, 0.5277], ["O", 0.0984, 0.1213, 0.7764], ["Nd", 0.7706, 0.4369, 0.5595], ["O", 0.5148, 0.7874, 0.3767], ["O", 0.6524, 0.3328, 0.2366], ["Nd", 0.7361, 0.108, 0.601], ["Nd", 0.4757, 0.4003, 0.0777], ["Nd", 0.2338, 0.9229, 0.024], ["Nd", 0.2354, 0.8288, 0.3466], ["O", 0.05, 0.5286, 0.9397], ["O", 0.3647, 0.06, 0.9254], ["O", 0.3758, 0.149, 0.4184], ["O", 0.3882, 0.7625, 0.9721], ["O", 0.43, 0.2111, 0.1078], ["O", 0.6152, 0.8522, 0.1265], ["O", 0.8612, 0.4382, 0.3587], ["O", 0.8834, 0.1543, 0.2954], ["O", 0.2758, 0.6747, 0.5319], ["O", 0.616, 0.5112, 0.4057], ["Nd", 0.4953, 0.9832, 0.4359], ["Hf", 0.4888, 0.7885, 0.8198], ["O", 0.8169, 0.6652, 0.2866], ["O", 0.8526, 0.1176, 0.7757], ["Nd", 0.9946, 0.4211, 0.0995], ["O", 0.6058, 0.0776, 0.2786], ["O", 0.3683, 0.6684, 0.7491], ["O", 0.9845, 0.4855, 0.5986], ["O", 0.9669, 0.9465, 0.9421], ["Nd", 0.7478, 0.8913, 0.9713], ["O", 0.6061, 0.5757, 0.1288], ["O", 0.7518, 0.9679, 0.4553], ["O", 0.8411, 0.8445, 0.7606], ["O", 0.0684, 0.576, 0.2166], ["O", 0.5858, 0.1924, 0.813], ["O", 0.7111, 0.0943, 0.0541], ["O", 0.356, 0.1887, 0.7122], ["O", 0.6289, 0.2879, 0.5715], ["O", 0.3649, 0.402, 0.8913], ["O", 0.1216, 0.1142, 0.3777], ["O", 0.5436, 0.0385, 0.6132], ["Hf", 0.735, 0.6963, 0.6998], ["Nd", 0.9568, 0.9827, 0.3983], ["O", 0.135, 0.7473, 0.0034], ["O", 0.1249, 0.2759, 0.5657], ["O", 0.3289, 0.5372, 0.0982], ["O", 0.6315, 0.539, 0.6751], ["Nd", 0.0166, 0.2952, 0.3972], ["O", 0.1062, 0.8671, 0.7313], ["Nd", 0.4565, 0.7176, 0.1596], ["Hf", 0.7279, 0.5088, 0.2623], ["Nd", 0.5099, 0.0318, 0.0788], ["Hf", 0.7236, 0.5787, 0.9779], ["O", 0.8405, 0.5903, 0.8165], ["O", 0.6388, 0.7078, 0.884], ["O", 0.8782, 0.2578, 0.5539], ["O", 0.8152, 0.6558, 0.5539], ["Hf", 0.9895, 0.4909, 0.7756], ["O", 0.1684, 0.1317, 0.057], ["O", 0.362, 0.9181, 0.1874], ["Nd", 0.2252, 0.1039, 0.5641], ["Nd", 0.2593, 0.5935, 0.9202], ["O", 0.369, 0.899, 0.7435]]}, "run_times": ["r²SCAN and HSE06 on the channel's crystal in our DFT code (4 atoms): 11 s on 16 vCPUs (Intel Xeon).", "melt, quench and vibrations of the glass with PET-MAD, 6 runs (98 atoms): 1,223 to 2,092 s each on 4 vCPUs (AMD EPYC, Intel Xeon).", "r²SCAN relaxation of the glass in our DFT code, 6 runs (98 atoms): 242 to 1,511 s each on 16 vCPUs (Intel Xeon).", "levels of the glass in our DFT code, once with HSE06 and twice with dielectric-dependent PBE0, 6 runs (98 atoms): 516 to 1,019 s each on 16 vCPUs (Intel Xeon).", "melt and quench of the insulator on the channel with PET-MAD, 10 runs (275 atoms): 570 to 1,276 s each on 16 vCPUs (AMD EPYC, Intel Xeon).", "r²SCAN relaxation of the stack in our DFT code, 10 runs (365 atoms): 674 to 1,473 s each on 16 vCPUs (Intel Xeon)."]}